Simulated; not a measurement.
{"formula": "SbPO4", "space_group": "P2_1/m", "property": "refractive index and optical absorption", "method": {"name": "r²SCAN+rVV10 by independent particles, moved to HSE06's gap, without excitons, local fields, phonons or spin–orbit coupling", "program": "dft", "known_error": "In our tests on 54 crystals with direct gaps over 1.2 eV, it missed the refractive index measured below the gap by 3% on average, while Abbe numbers were about a quarter too high, and absorption near the edge was often only half the measured."}, "notes": ["Local fields would lower the index and the absorption most for light polarised perpendicular to its layers. In our tests on four layered semiconductors, that index less the one within the layers was 0.2 to 0.6 too high, so a large birefringence may be half the real one, and a small one many times too small or of the wrong sign. If p, d or f levels of Sb form a band edge, spin–orbit coupling mixes them, which can shrink the spread between polarisations.", "Coordinates of k are in the reciprocal axes of the conventional cell.", "The remaining notes are on the crystal's structure and ground state.", "The gap in r²SCAN+rVV10 is typically 20 to 30% too narrow, by our tests."], "caution": "Some of these results are doubtful; see the notes after them.", "values": {"refractive_index_at_long_wavelengths": 1.86, "electronic_permittivity": 3.45, "refractive_index_at_589_nm": 1.89, "refractive_index_at_589_nm_by_polarisation": {"at 36° from c": 1.81, "along b": 1.93, "at 41° from a": 1.93}, "birefringence_at_long_wavelengths": 0.108, "birefringence_at_589_nm": 0.119, "abbe_number": 38, "onset_of_direct_absorption_at_1_per_μm_eV": 5.83, "onset_above_band_gap_eV": 0.36, "onset_of_direct_absorption_at_10_per_μm_eV": 5.94, "direct_absorption_at_589_nm_per_μm": 0, "efficiency_of_an_ideal_solar_cell_0.5_μm_thick_by_direct_absorption_percent": 0.0}, "structure": {"cell": {"a": 4.728, "b": 6.761, "c": 5.069, "beta": 94.91}, "sites": [["Sb", "2e", 0.2044, 0.25, 0.1733], ["P", "2e", 0.7227, 0.25, 0.6083], ["O", "2e", 0.3948, 0.25, 0.5523], ["O", "2e", 0.8277, 0.25, 0.3251], ["O", "4f", 0.1758, 0.5698, 0.2301]], "relaxed_in": "r²SCAN+rVV10", "starting_structure": "a calculated one from the Materials Project"}, "ground_state": {"method": "r²SCAN+rVV10", "program": "dft", "energy_above_hull_meV_per_atom": 0, "magnetic_order": "none"}, "notes_on_the_results": {"notes": ["Every transition is moved up by 0.83 eV, which makes the least direct gap 5.83 eV, as in HSE06. The band gap in HSE06 is 5.46 eV, and without phonons nothing is absorbed between the two.", "The transition across r²SCAN+rVV10's least direct gap, at a point near k = (0, 0.25, 0.5), is allowed: its Kane energy 2|p|²/m is 3.2 eV, as a mean over polarisations.", "Some polarisation reaches 1 per μm at 5.83 eV, and at 5.92 eV all of them do, a spread of 0.09 eV.", "Up to 13 eV, the mean ε₂, smoothed, has peaks of 5.0 at 7.4 eV and 4.7 at 8.2 eV.", "Spin–orbit coupling, which is left out, narrows the least direct gap by 0.07 eV, and may move the onsets by as much.", "The onsets share the error of HSE06's gap. In our tests on crystals other than halides to which it gave 4 to 6 eV, HSE06 missed 14 measured band gaps by 0.4 eV on average, nearly always too narrow, and 28 edges of absorption by as much, either way."]}, "run_times": {"this_property": ["HSE06 single point with band energies (12 atoms, 45 k-points, bands at 6 k-points): 26 s on 16 vCPUs (AMD EPYC).", "r²SCAN+rVV10 single point with independent-particle optics, 2 runs (12 atoms, 96 k-points): 14 s (1 k-point for the optics, 23 empty bands) and 3.1 min (36 empty bands) on 4 vCPUs (AMD EPYC).", "Together these used 20 vCPU-minutes."]}}